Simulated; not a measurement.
{"formula": "Cd(NH3)2Cl2", "space_group": "C2/m", "property": "effective masses", "method": {"name": "r²SCAN+rVV10 without spin–orbit coupling or phonons, as the bare bands' conductivity masses, averaged over each edge's carriers at 300 K", "program": "The DFT code and BoltzTraP2 26.3.1", "known_error": "In our tests against HSE06 with spin–orbit coupling, r²SCAN's mean masses were 8% off for the electrons of 12 semiconductors and 13% off for the holes of nine, which were mostly too light."}, "notes": ["A carrier's mass is the harmonic mean over directions.", "The distance to the next band is the least at one k-point, among the states within 0.1 eV of the edge.", "Coordinates of k are in the reciprocal axes of the conventional cell.", "The remaining notes are on the crystal's structure and ground state.", "The gap in r²SCAN+rVV10 is typically 20 to 30% too narrow, by our tests."], "values": {"electron_mass_mₑ": 0.39, "electron_masses_by_direction_mₑ": {"at 29° from [101]": 0.37, "across that direction": 0.4}, "electron_density_of_states_mass_mₑ": 0.39, "effective_density_of_conduction_states_at_300_K_per_cm3": 6e+18, "conduction_bottom_at": "Γ", "distance_to_the_next_conduction_band_eV": 2.43, "hole_mass_mₑ": 2.0, "hole_masses_by_direction_mₑ": {"at 14° from [101]": 1.6, "along b": 1.8, "at 25° from [10−1]": 3.3}, "hole_density_of_states_mass_mₑ": 2.7, "effective_density_of_valence_states_at_300_K_per_cm3": 1.1e+20, "valence_top_at": "zone-boundary point k = (1, 0, −0.5)", "distance_to_the_next_valence_band_eV": 0.36}, "structure": {"cell": {"a": 8.19, "b": 8.061, "c": 3.946, "beta": 90.28}, "sites": [["Cd", "2a", 0, 0, 0], ["N", "4i", 0.2751, 0, 0.0131], ["H", "4i", 0.3269, 0, 0.7796], ["H", "8j", 0.1801, 0.3987, 0.8623], ["Cl", "4h", 0, 0.2314, 0.5]], "relaxed_in": "r²SCAN+rVV10", "starting_structure": "a calculated one from the Alexandria database"}, "ground_state": {"method": "r²SCAN+rVV10", "program": "dft", "energy_above_hull_meV_per_atom": 0, "magnetic_order": "none"}, "run_times": {"this_property": ["r²SCAN+rVV10 single point with band energies, 5 runs (11 atoms, 64 k-points): from 4 s (bands at 259 k-points) to 8 s (bands at 114 k-points) on 16 vCPUs (Intel Xeon), summing to 31 s.", "BoltzTraP2, band interpolation and Boltzmann transport (11 atoms, 4 bands, 631 irreducible k-points): 8 s on 4 vCPUs (AMD EPYC).", "Together these used 8.8 vCPU-minutes."]}}